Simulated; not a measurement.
{"material": "amorphous SiO₂/largely crystalline HfO₂ with an oxide layer of Ac", "family": "dipole layers between amorphous silica and largely crystalline hafnia", "design": {"dopant": "Ac", "codopant": null, "share": 50}, "added_cations_1e14_per_cm2": {"Ac": 7.26}, "method": "Learned potentials made this structure. NEP89 quenched the two films, and PET-MAD relaxed them, and then, with every mass set to 25 u, melted the middle of the stack at 5000 K, held it at 3200 K for 4.5 ps, cooled it to 1400 K in 9 ps and then to 100 K, and relaxed it. r²SCAN at 500 eV (PAW, Γ point, dipole correction) then relaxed it for up to 12 steps, towards 0.12 eV/Å. Atoms tagged 0 stayed where the potentials put them, and those tagged 2 moved as one body. The undoped stacks' and crystalline oxides' values were calculated beforehand in the DFT code, with the same PAW files. A threshold shift is the vacuum step of a blank, which is the same stack with a layer of HfO₂, less this stack's.", "check_against_measurements": "This method missed its check: for six elements, differences between mean shifts were 0.32 V off, where 0.25 was allowed and predicting no change gives 0.44. That supports a large change's direction, and not its size. The other quantities are unchecked. No measured shift was compared for Ac.", "limits": "There is no silicon channel, gate metal or fixed charge, and the layer was put at the interface by hand. The potentials have no explicit long-range electrostatics. PET-MAD's energies favour large dipoles more than r²SCAN's do, so it probably exaggerates differences between layers. The slab's free faces can set its gap. The melt's height is fixed by an assumed volume for each oxide, which the added thickness mostly repeats.", "note": "This is one small glass. Its step scatters from glass to glass by 0.6 to 1.2 V, depending on the layer, so only the mean of many is a prediction. A state's shares are as the DFT code divides it among the atoms, and another division would give other shares.", "zero_of_the_shifts": "The blank only adds HfO₂ to HfO₂, which should shift nothing, yet its vacuum step lies 0.26 ± 0.05 V from that of the stack with no layer, for an unknown cause. So the zero of these shifts is unsure by about that much, and those from the blank were mostly more negative than the measured ones.", "threshold_shift_of_all_cells_V": {"mean": -0.705, "standard_error": 0.076, "cells": 128, "mean_from_the_stack_with_no_layer": -0.44}, "r2SCAN": {"vacuum_step_hafnia_less_silica_eV": 1.186, "slab_gap_eV": 2.618, "highest_filled_state_shares": {"Si": 0.0, "O": 0.96, "Hf": 0.04, "Ac": 0.0}, "lowest_empty_state_shares": {"Si": 0.38, "O": 0.6, "Hf": 0.0, "Ac": 0.01}, "threshold_shift_V": -2.802, "largest_force_left_eV_per_angstrom": 0.058, "dopants": {"Ac": {"effective_coordination_number": 6.09, "oxygen_bond_angstrom": 2.539, "share_of_its_oxygens_on_Si": 0.46, "share_of_its_oxygens_on_Hf": 0.66}}, "Si_O_Si_bridges": 40, "oxygens_on_one_Si": 15, "O_O_bonds": 0}, "structure_from_the_learned_potentials": {"cell_angstrom": [10.5, 10.5, 30.0], "elements": "Si O Si O O O O O O Si O O O O Si Si O Si O Si O O O O Si O Si Si O O Si O O Si Si Si O O O Si O Si O O O Si Si Si Si O O O O O O O O O O O Si Si O O Si O O Si O O O O Hf O O O O O O O O O O O Hf Hf Hf O Hf O O O O O Hf Hf O O Hf O Hf O O O Hf O O O O Hf Hf O O Hf O O O O Hf Hf O O Hf Hf O O Hf O O Hf O O O Hf Hf O O O Hf O Hf O Hf O Ac Ac Ac O O O Ac O O O O Ac O O O Ac O O Ac Ac", "tags": "11101010110010101110000110000110000010011010110111100110111000100001110011112122211211121222111221212222121122212221211121121112211112211221222211111111111111111111", "positions_angstrom": [[1.358, 8.988, 16.258], [9.357, 10.113, 13.1], [0.244, 10.405, 13.967], [9.895, 1.526, 6.254], [2.408, 3.273, 15.58], [2.95, 8.216, 5.532], [7.915, 8.291, 14.455], [3.954, 6.67, 8.956], [8.037, 5.646, 12.753], [6.927, 0.731, 16.108], [7.539, 0.433, 5.485], [5.524, 9.154, 5.456], [0.371, 9.798, 17.251], [8.316, 4.594, 7.897], [6.955, 8.878, 10.864], [4.426, 3.384, 8.779], [3.766, 2.301, 12.861], [6.983, 5.266, 8.627], [1.067, 1.895, 10.897], [0.412, 2.685, 6.796], [1.203, 8.597, 7.443], [1.874, 0.763, 8.421], [1.94, 2.366, 6.38], [7.35, 5.298, 10.198], [8.309, 6.053, 11.262], [10.326, 4.081, 6.232], [7.068, 9.426, 5.927], [8.041, 10.284, 8.526], [0.317, 2.795, 8.425], [0.042, 1.309, 14.784], [7.876, 9.661, 13.632], [9.375, 7.399, 7.477], [2.1, 6.208, 7.026], [9.219, 7.242, 5.86], [4.06, 9.236, 6.186], [2.875, 1.327, 7.231], [7.201, 0.347, 14.5], [3.12, 4.274, 8.451], [8.546, 5.795, 5.534], [2.628, 6.177, 12.771], [3.841, 7.184, 13.108], [1.636, 7.568, 6.253], [7.968, 7.651, 11.026], [5.764, 4.244, 8.426], [6.999, 6.114, 16.334], [4.31, 3.614, 12.03], [8.265, 1.59, 6.362], [5.123, 7.742, 8.654], [0.618, 6.75, 10.557], [4.497, 3.174, 10.43], [7.656, 10.105, 10.064], [0.289, 7.352, 5.327], [3.415, 0.221, 6.187], [9.867, 5.819, 10.925], [5.6, 8.456, 10.069], [9.588, 9.929, 8.19], [3.036, 4.742, 11.989], [5.396, 4.284, 13.01], [5.241, 0.646, 16.075], [7.849, 1.303, 7.941], [10.303, 8.498, 8.24], [2.657, 5.803, 8.5], [1.458, 5.868, 9.527], [7.112, 9.356, 7.559], [8.732, 4.411, 6.353], [4.313, 8.902, 7.737], [8.168, 8.371, 5.325], [1.087, 1.793, 9.378], [6.709, 9.416, 12.406], [0.111, 8.096, 9.79], [4.19, 2.051, 7.877], [7.878, 3.098, 5.86], [3.963, 4.638, 19.313], [1.876, 5.57, 14.1], [0.552, 5.927, 20.959], [0.542, 8.413, 20.85], [0.612, 4.24, 24.674], [4.038, 0.726, 20.889], [4.113, 4.24, 24.674], [0.613, 9.489, 24.674], [9.365, 1.831, 22.665], [1.965, 0.877, 18.865], [0.388, 9.061, 14.896], [7.613, 9.488, 24.674], [7.652, 9.996, 19.292], [2.036, 5.46, 16.118], [5.889, 7.227, 20.548], [4.114, 9.489, 24.674], [2.386, 7.384, 20.506], [5.864, 9.806, 22.854], [5.862, 1.833, 22.665], [9.364, 9.806, 22.854], [5.202, 3.37, 18.228], [6.18, 8.39, 18.397], [0.597, 4.738, 19.294], [2.362, 8.338, 24.245], [4.11, 7.049, 24.612], [5.028, 8.081, 15.534], [9.364, 3.089, 24.247], [4.003, 5.49, 16.666], [4.114, 5.674, 23.144], [7.615, 4.24, 24.675], [7.616, 7.047, 24.615], [4.115, 1.799, 24.621], [9.264, 7.217, 20.542], [2.363, 4.558, 22.856], [7.737, 10.14, 17.009], [4.086, 5.897, 21.004], [9.364, 4.553, 22.852], [5.864, 3.089, 24.248], [9.364, 8.338, 24.245], [6.083, 0.764, 18.999], [0.613, 7.047, 24.618], [4.115, 0.427, 23.149], [2.358, 7.084, 22.66], [7.614, 5.97, 20.974], [0.614, 1.798, 24.62], [2.281, 3.437, 18.866], [5.443, 6.986, 17.13], [0.53, 9.83, 19.428], [2.365, 1.836, 22.666], [4.137, 3.222, 20.713], [9.349, 2.111, 20.567], [2.363, 3.091, 24.249], [0.621, 0.69, 21.024], [4.219, 8.367, 20.396], [2.32, 2.058, 20.548], [5.865, 4.556, 22.856], [5.864, 7.082, 22.662], [5.805, 1.976, 20.584], [7.637, 0.672, 21.03], [0.604, 3.245, 20.791], [1.368, 7.381, 16.45], [7.615, 0.424, 23.147], [0.613, 5.676, 23.144], [9.37, 0.707, 19.087], [9.279, 8.65, 18.956], [7.613, 1.797, 24.616], [0.615, 0.426, 23.148], [9.442, 6.032, 18.834], [7.616, 5.673, 23.145], [9.367, 7.082, 22.662], [5.863, 8.339, 24.244], [2.364, 9.81, 22.857], [8.991, 7.929, 16.684], [4.054, 10.035, 18.515], [6.19, 6.434, 13.828], [7.244, 2.303, 16.381], [7.492, 8.503, 20.684], [9.696, 3.237, 18.762], [4.039, 9.726, 14.118], [5.621, 5.904, 18.928], [1.538, 7.0, 11.859], [2.13, 8.68, 18.92], [0.558, 4.652, 17.056], [4.814, 3.078, 15.912], [6.39, 6.763, 8.168], [2.346, 5.96, 19.001], [7.508, 3.107, 20.358], [0.587, 2.047, 17.121], [1.684, 0.129, 13.25], [2.744, 9.765, 16.069], [1.51, 2.731, 13.274], [7.601, 4.286, 18.308]]}, "structure_after_r2SCAN": {"cell_angstrom": [10.5, 10.5, 30.0], "elements": "Si O Si O O O O O O Si O O O O Si Si O Si O Si O O O O Si O Si Si O O Si O O Si Si Si O O O Si O Si O O O Si Si Si Si O O O O O O O O O O O Si Si O O Si O O Si O O O O Hf O O O O O O O O O O O Hf Hf Hf O Hf O O O O O Hf Hf O O Hf O Hf O O O Hf O O O O Hf Hf O O Hf O O O O Hf Hf O O Hf Hf O O Hf O O Hf O O O Hf Hf O O O Hf O Hf O Hf O Ac Ac Ac O O O Ac O O O O Ac O O O Ac O O Ac Ac", "tags": "11101010110010101110000110000110000010011010110111100110111000100001110011112122211211121222111221212222121122212221211121121112211112211221222211111111111111111111", "positions_angstrom": [[0.739, 8.646, 16.033], [9.007, 9.887, 12.833], [-0.107, 10.194, 13.684], [9.895, 1.526, 6.254], [1.768, 3.044, 15.456], [2.95, 8.216, 5.532], [7.608, 8.107, 14.346], [3.954, 6.67, 8.956], [7.97, 5.577, 12.705], [6.347, 0.476, 15.903], [7.539, 0.433, 5.485], [5.524, 9.154, 5.456], [-0.359, 9.415, 16.95], [8.316, 4.594, 7.897], [6.914, 8.845, 10.83], [4.426, 3.384, 8.779], [3.328, 2.225, 12.756], [6.964, 5.275, 8.608], [0.606, 1.61, 10.829], [0.412, 2.685, 6.796], [1.203, 8.597, 7.443], [1.874, 0.763, 8.421], [1.94, 2.366, 6.38], [7.217, 5.324, 10.18], [8.23, 6.031, 11.237], [10.326, 4.081, 6.232], [7.068, 9.426, 5.927], [8.041, 10.284, 8.526], [0.317, 2.795, 8.425], [-0.397, 1.069, 14.518], [7.592, 9.496, 13.558], [9.375, 7.399, 7.477], [2.1, 6.208, 7.026], [9.219, 7.242, 5.86], [4.06, 9.236, 6.186], [2.875, 1.327, 7.231], [7.01, 0.227, 14.397], [3.12, 4.274, 8.451], [8.546, 5.795, 5.534], [2.313, 5.974, 12.718], [3.551, 6.945, 13.005], [1.636, 7.568, 6.253], [7.946, 7.632, 10.955], [5.764, 4.244, 8.426], [6.339, 5.774, 16.169], [3.978, 3.493, 11.977], [8.265, 1.59, 6.362], [5.123, 7.715, 8.614], [0.486, 6.696, 10.494], [4.398, 3.102, 10.399], [7.622, 10.089, 10.044], [0.289, 7.352, 5.327], [3.415, 0.221, 6.187], [9.723, 5.735, 10.696], [5.594, 8.426, 9.986], [9.588, 9.929, 8.19], [2.728, 4.621, 11.82], [5.062, 4.12, 12.98], [4.704, 0.42, 15.578], [7.849, 1.303, 7.941], [10.303, 8.498, 8.24], [2.657, 5.803, 8.5], [1.424, 5.898, 9.475], [7.112, 9.356, 7.559], [8.732, 4.411, 6.353], [4.313, 8.902, 7.737], [8.168, 8.371, 5.325], [0.912, 1.651, 9.349], [6.451, 9.28, 12.316], [0.061, 8.096, 9.775], [4.19, 2.051, 7.877], [7.878, 3.098, 5.86], [3.158, 4.276, 19.034], [1.492, 5.325, 13.969], [-0.253, 5.549, 20.731], [-0.31, 8.046, 20.645], [-0.253, 3.846, 24.438], [3.194, 0.355, 20.693], [3.249, 3.846, 24.438], [-0.252, 9.095, 24.438], [8.5, 1.436, 22.428], [1.12, 0.516, 18.669], [0.093, 8.818, 14.528], [6.749, 9.094, 24.437], [6.822, 9.642, 19.019], [1.351, 5.115, 16.03], [5.058, 6.887, 20.317], [3.25, 9.094, 24.438], [1.525, 6.974, 20.27], [5.0, 9.412, 22.618], [4.997, 1.439, 22.429], [8.5, 9.411, 22.617], [4.398, 3.075, 17.936], [5.314, 8.071, 18.288], [-0.225, 4.365, 19.074], [1.498, 7.944, 24.009], [3.246, 6.654, 24.376], [4.64, 7.815, 15.314], [8.5, 2.695, 24.011], [3.309, 5.284, 16.485], [3.249, 5.279, 22.908], [6.751, 3.845, 24.439], [6.751, 6.653, 24.378], [3.25, 1.405, 24.385], [8.418, 6.872, 20.33], [1.499, 4.164, 22.62], [6.944, 9.813, 16.856], [3.196, 5.492, 20.752], [8.5, 4.159, 22.616], [4.999, 2.694, 24.012], [8.5, 7.944, 24.009], [5.252, 0.433, 18.774], [-0.251, 6.653, 24.382], [3.25, 0.032, 22.912], [1.493, 6.69, 22.424], [6.771, 5.594, 20.741], [-0.25, 1.404, 24.384], [1.438, 3.081, 18.658], [4.758, 6.694, 16.912], [-0.3, 9.464, 19.205], [1.501, 1.442, 22.43], [3.326, 2.842, 20.428], [8.525, 1.726, 20.337], [1.499, 2.696, 24.013], [-0.226, 0.308, 20.806], [3.342, 7.974, 20.253], [1.484, 1.711, 20.328], [5.0, 4.162, 22.62], [5.0, 6.687, 22.426], [4.993, 1.608, 20.366], [6.796, 0.279, 20.798], [-0.222, 2.876, 20.606], [0.595, 7.03, 16.193], [6.75, 0.029, 22.911], [-0.251, 5.281, 22.908], [8.561, 0.338, 18.854], [8.475, 8.296, 18.74], [6.749, 1.403, 24.38], [-0.249, 0.032, 22.912], [8.646, 5.694, 18.624], [6.751, 5.278, 22.909], [8.502, 6.687, 22.426], [4.999, 7.944, 24.008], [1.5, 9.416, 22.621], [8.485, 7.377, 16.568], [3.234, 9.657, 18.432], [5.908, 6.307, 13.692], [6.618, 2.039, 16.276], [6.683, 8.131, 20.456], [8.892, 2.881, 18.574], [3.467, 9.437, 13.979], [4.817, 5.581, 18.723], [1.266, 6.913, 11.864], [1.272, 8.275, 18.712], [-0.26, 4.34, 16.813], [4.267, 2.884, 15.55], [6.368, 6.744, 8.059], [1.513, 5.592, 18.664], [6.685, 2.724, 20.174], [-0.181, 1.724, 16.904], [1.321, 0.006, 12.996], [2.202, 9.298, 16.024], [1.001, 2.619, 13.152], [6.787, 3.957, 18.143]]}, "run_times": ["melt and quench of 2 cells with the learned potential PET-MAD, 64 runs (164 atoms): 2,915 to 5,634 s each on 4 vCPUs (AMD EPYC, Intel Xeon).", "r²SCAN relaxation, 128 runs (164 atoms): 361 to 2,056 s each on 16 vCPUs (AMD EPYC, Intel Xeon).", "HSE06 single point, 4 runs (164 atoms): 862 to 1,192 s each on 16 vCPUs (AMD EPYC)."]}